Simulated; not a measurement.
{"formula": "Li3Sc(BO3)2", "space_group": "P2_1/c", "property": "orbital make-up of the electronic states", "method": {"name": "r²SCAN, with Löwdin's projections of the states", "program": "our DFT code", "known_error": "In our tests on 61 crystals, our DFT code and VASP agreed within 0.05 eV on a centre and 1 point on a share nine times in ten, but another choice of orbitals often changes a share by 10 to 60% of itself, and typically moves a centre by 0.1 eV, or by 0.3 for an early metal's d and 0.7 for a metal's p."}, "notes": ["Our DFT code projects the states on free atoms' orbitals, made orthogonal by Löwdin's method, and our own script averages over energy, so counts and shares are approximate.", "A shell's centre is the mean energy of the middle 80% of its filled states, over all its element's atoms, and its marks are the means around their 10% and 90% points. Its count includes its share of the bonds, so a formally empty shell has one too.", "What a shell has below the lowest energy that is counted, as in the 2s bands of N, O and F, is left out, so its count can be short.", "Energies are from the valence-band top, and states are counted down to −12 eV. A shell may have gaps between its marks, so its centre is a mean and needn't be a level. Weight in a distant band can pull a mark far out, and the centre too.", "The shares of the highest filled and the lowest empty state are means over any states that are degenerate with them. Those within 0.3 eV can differ, since a flatter band nearby can outweigh that state.", "The rest of the states lies in shells that aren't named, such as most elements' outer s, or in no orbital, as between the atoms. Most metals' empty p shells aren't projected on, so their neighbours' counts and shares take in part of that weight.", "The d shell of Sc is wide enough to take in part of the neighbours' states, so its weight in the filled states can be too high.", "The remaining notes are on the crystal's structure and ground state.", "The gap in r²SCAN is typically 20 to 30% too narrow, by our tests."], "values": {"filled_shells": {"Sc 3d": {"electrons_per_atom": 1.2, "centre_eV": -3.01, "lower_mark_eV": -5.5, "upper_mark_eV": -1.0}, "B 2p": {"electrons_per_atom": 1.0, "centre_eV": -4.18, "lower_mark_eV": -5.0, "upper_mark_eV": -2.8}, "O 2p": {"electrons_per_atom": 5.1, "centre_eV": -2.45, "lower_mark_eV": -5.3, "upper_mark_eV": -0.5}}, "shares_within_0.3_eV_of_the_valence_band_top_percent": {"O 2p": 97, "Sc 3d": 1, "the rest": 2}, "shares_within_0.3_eV_of_the_conduction_band_bottom_percent": {"Sc 3d": 84, "O 2p": 6, "B 2p": 6, "the rest": 4}, "shares_of_the_highest_filled_state_percent": {"O 2p": 99, "the rest": 1}, "shares_of_the_lowest_empty_state_percent": {"Sc 3d": 82, "B 2p": 14, "O 2p": 2, "the rest": 2}}, "structure": {"cell": {"a": 4.764, "b": 5.928, "c": 9.383, "beta": 119.84}, "sites": [["Li", "2a", 0, 0, 0], ["Li", "4e", 0.3128, 0.2509, 0.2965], ["Sc", "2c", 0, 0, 0.5], ["B", "4e", 0.3908, 0.6931, 0.3757], ["O", "4e", 0.1224, 0.7357, 0.3898], ["O", "4e", 0.3072, 0.2477, 0.4966], ["O", "4e", 0.3709, 0.5832, 0.2412]], "relaxed_in": "r²SCAN", "starting_structure": "a measured one from the Crystallography Open Database"}, "ground_state": {"method": "r²SCAN", "program": "our DFT code", "energy_above_hull_meV_per_atom": 0, "magnetic_order": "none"}, "run_times": {"this_property": ["Our DFT code, r²SCAN single point with density of states (24 atoms, 90 k-points, 840-point k-mesh for the density of states): 27 s on 16 vCPUs (AMD EPYC)."]}}